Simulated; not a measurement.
{"formula": "Zr2Ru5Si3", "space_group": "Cmc2_1", "property": "Bader charges", "method": {"name": "r²SCAN, with Bader's analysis of the density", "program": "our DFT code", "known_error": "In our tests on over 100 crystals, our DFT code's and VASP's mean charges of an element differed by 0.01 e in the median, and by about 0.3 e at most, in perchlorates, where our DFT code's match a calculation with all the electrons."}, "notes": ["Sites are numbered by element in the order of the structure's list, and are given only where an element's atoms differ by 0.05 e or more.", "A Bader charge is not an oxidation state: in a salt it's usually smaller, and in an alloy it also counts how the atoms share the space.", "Our own script averages the atoms' charges, and gives any maximum of the density on a bond between two like atoms of a non-metal or metalloid to those atoms.", "Electrons between the atoms, as in an electride, count as an atom's unless the density has a maximum there."], "structure": {"cell": {"a": 4.058, "b": 23.655, "c": 6.177}, "sites": [["Zr", "4a", 0, 0.0154, 0], ["Zr", "4a", 0, 0.3267, 0.0095], ["Ru", "4a", 0, 0.0995, 0.3463], ["Ru", "4a", 0, 0.2053, 0.2284], ["Ru", "4a", 0, 0.2082, 0.8048], ["Ru", "4a", 0, 0.3722, 0.509], ["Ru", "4a", 0, 0.4451, 0.1539], ["Si", "4a", 0, 0.1094, 0.7449], ["Si", "4a", 0, 0.273, 0.5138], ["Si", "4a", 0, 0.4516, 0.7736]], "relaxed_in": "r²SCAN", "starting_structure": "a calculated one from the Alexandria database"}, "values": {"mean_charges_e": {"Zr": 1.67, "Ru": -0.86, "Si": 0.33}, "charges_of_unlike_sites_e": {"Zr1": 1.61, "Zr2": 1.73, "Ru1": -0.91, "Ru2": -0.73, "Ru3": -1.02, "Ru4": -0.54, "Ru5": -1.13, "Si1": 0.16, "Si2": 0.73, "Si3": 0.1}, "mean_basin_volumes_Å3": {"Zr": 12.7, "Ru": 17.5, "Si": 11.8}}, "ground_state": {"method": "r²SCAN", "program": "our DFT code", "energy_above_hull_meV_per_atom": 50, "magnetic_order": "none"}, "run_times": {"this_property": ["Our DFT code, r²SCAN single point with Bader charges (20 atoms, 336 k-points): 52 s on 16 vCPUs (AMD EPYC)."]}}